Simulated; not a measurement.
{"formula": "Ta2NbFe9", "space_group": "R-3m", "property": "magnetic moments under pressure", "method": {"name": "r²SCAN, from cells of slightly less and more volume with the shape and atoms relaxed, at 0 K", "program": "dft", "known_error": "In our tests of r²SCAN on three strongly magnetic metals, the net moment's fall with pressure was within 12% of the measured one in two of them, but three times too small in YFe₂, and in 29 crystals whose d ln m/d ln V was 1 or more, another meta-GGA found no magnetic order in half, and typically differed by a factor of two in the rest."}, "notes": ["The values leave out spin–orbit coupling.", "The remaining notes are on the crystal's structure and ground state.", "r²SCAN puts the magnetic metals Cr, Fe and Co too low in energy beside many of their compounds, so one that has been made can seem unstable, most of all where that element is among its competing phases.", "r²SCAN can give a metal moments that are too large, or that the real one lacks, and can choose the wrong order."], "structure": {"cell": {"a": 4.806, "c": 23.65}, "sites": [["Ta", "6c", 0, 0, 0.142], ["Nb", "3a", 0, 0, 0], ["Fe", "3b", 0, 0, 0.5], ["Fe", "6c", 0, 0, 0.3329], ["Fe", "18h", 0.1649, 0.8351, 0.248]], "relaxed_in": "r²SCAN", "starting_structure": "a calculated one from the Alexandria database"}, "values": {"log_moment_slope_with_log_volume": 1.38, "hydrostatic_bulk_modulus_GPa": 176}, "ground_state": {"method": "r²SCAN", "program": "dft", "energy_above_hull_meV_per_atom": 85, "magnetic_order": "ferrimagnetic"}, "notes_on_the_results": {"notes": ["With 2% less and more volume (steps of 0.02 in ln V), and the shape and atoms relaxed, in the same magnetic order, the pressure changes by +3.75 and −3.29 GPa, which is a bulk modulus of 176 GPa. Each 1% of volume changes a by 0.34% and c by 0.33%.", "The integral of the spin density's size, which is 2.10 μB per atom, changes by −2.71% when squeezed and by +2.82% when stretched, so d ln m/d ln V is 1.38. The net moment changes by −0.310 and +0.395 μB per formula unit."]}, "run_times": {"this_property": ["r²SCAN relaxation in a fixed cell, 7 runs (12 atoms, 500 k-points, spin-polarised, 3 steps): 11 to 48 s each on 16 vCPUs, summing to 3.2 min."]}}